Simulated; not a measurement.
{"material": "amorphous Si₇₁P₂₉ oxide", "nominal_atomic_percent": {"O": 68.2, "P": 9.22, "Si": 22.58}, "how_its_cells_were_made": "The learned potential PET-MAD-S 1.6 cooled 6 melts of about 101 atoms (starting temperature 4200 to 4500 K) at 92 to 99 K/ps, with its pressure corrected to DFT's, to 45% of their starting temperature, and then to 300 K in a few ps. VASP, in r²SCAN+rVV10 without spin, then relaxed each glass's atoms and volume at 0 K. Springs kept the hot anions from pairing. So fast a quench leaves more disorder than a real glass has, and the composition may really crystallise or unmix.", "cell": "Number 4 of 6. One cell's values scatter about the glass's.", "atoms_in_the_cell": {"O": 71, "P": 10, "Si": 23}, "structure": {"method": "A learned potential's quench, last relaxed in r²SCAN+rVV10 by our DFT code.", "cubic_cell_side_angstrom": 11.41, "positions_angstrom": {"O": [[0.43, 3.32, 6.96], [1.08, 8.74, 10.81], [10.39, 5.63, 4.09], [6.74, 3.64, 2.0], [3.03, 6.91, 4.67], [8.97, 3.65, 3.25], [4.46, 4.05, 0.8], [6.26, 9.34, 0.28], [10.79, 6.88, 6.12], [2.44, 4.92, 6.21], [3.84, 9.47, 4.79], [2.77, 2.32, 6.68], [1.62, 8.79, 2.66], [4.3, 4.57, 4.38], [11.14, 9.91, 1.4], [11.27, 10.96, 10.37], [9.4, 2.83, 8.05], [1.97, 11.03, 0.49], [3.8, 8.44, 0.46], [5.15, 2.68, 6.07], [10.16, 6.46, 10.86], [6.8, 7.38, 7.61], [11.08, 9.53, 6.44], [11.24, 4.23, 2.05], [1.78, 6.38, 9.9], [2.67, 8.57, 8.74], [9.64, 4.69, 6.25], [11.12, 7.47, 1.65], [2.43, 4.12, 8.6], [7.91, 10.67, 2.69], [0.15, 0.32, 7.82], [1.71, 4.79, 3.75], [8.68, 8.25, 0.78], [8.65, 1.57, 10.24], [4.2, 0.45, 5.91], [6.51, 4.85, 10.79], [0.33, 0.31, 5.18], [6.51, 0.91, 0.06], [4.57, 7.87, 2.74], [9.93, 2.18, 5.59], [2.81, 6.34, 1.57], [10.63, 8.9, 3.68], [9.89, 0.78, 3.37], [9.09, 5.81, 1.75], [0.48, 2.47, 3.83], [5.78, 5.19, 6.47], [11.19, 2.09, 9.78], [8.35, 6.6, 5.31], [5.51, 7.53, 5.21], [2.27, 2.94, 2.02], [9.43, 4.09, 10.39], [9.21, 8.28, 7.69], [6.88, 3.75, 4.54], [4.13, 5.42, 10.19], [10.94, 5.25, 8.77], [4.43, 9.65, 7.37], [7.56, 1.66, 3.42], [2.08, 0.71, 9.55], [8.44, 10.68, 11.08], [2.1, 4.0, 11.11], [7.78, 8.49, 9.79], [4.33, 7.16, 7.52], [4.62, 1.43, 8.24], [3.53, 1.74, 0.09], [4.17, 10.73, 10.57], [8.79, 1.19, 1.25], [2.1, 10.43, 6.6], [5.23, 6.44, 0.83], [0.25, 7.94, 8.4], [8.55, 6.05, 9.04], [5.01, 8.53, 9.53]], "P": [[4.11, 8.46, 8.3], [4.21, 1.72, 6.87], [8.51, 0.57, 2.7], [5.19, 5.11, 11.32], [9.68, 6.02, 5.43], [7.94, 0.74, 11.35], [0.14, 8.78, 2.55], [9.84, 5.46, 9.72], [7.46, 3.23, 3.18], [3.96, 7.22, 1.45]], "Si": [[0.67, 10.14, 0.12], [2.98, 0.38, 10.87], [3.09, 3.17, 0.67], [9.69, 2.65, 9.62], [9.92, 4.87, 2.73], [2.56, 4.99, 9.94], [4.83, 9.34, 10.99], [3.6, 10.37, 6.1], [10.24, 3.27, 6.75], [1.36, 7.86, 9.52], [2.86, 5.31, 4.71], [4.2, 7.97, 4.33], [1.97, 3.7, 7.14], [9.75, 7.06, 0.94], [1.09, 3.61, 2.88], [8.09, 7.54, 8.55], [7.8, 9.19, 11.24], [0.47, 0.67, 9.37], [5.73, 6.79, 6.61], [10.7, 8.16, 7.14], [5.5, 4.07, 5.34], [10.86, 1.44, 4.5], [0.54, 10.86, 6.51]]}}, "density": {"method": "The volume that VASP's r²SCAN+rVV10 gave after the learned potential's quench.", "known_error": "It was 4% from the measured density (root mean square) in 45 oxide glasses and dense films.", "g_per_cm3": 2.34}, "thermal_conductivity": {"method": "Calculated by the harmonic theory of Allen and Feldman, in r²SCAN+rVV10 without spin, by our plane-wave PAW DFT code. That relaxed the cell's atoms again at its volume, to 0.003 eV/Å, and found its force constants by perturbation theory, at 500 eV and Γ. They were interpolated to 4×4×4 wavevectors, with the long-ranged forces of the Born charges. A mode's diffusivity sums its couplings to the others by the heat flux, and we gave that sum's delta function a Gaussian's standard deviation of 1.4 meV, which is four spacings of the lower half of the modes. The modes have Bose–Einstein statistics, and the structure is frozen at every temperature. Anharmonicity, the long free paths of sound waves, any electrons' heat and a film's interfaces are left out.", "known_error": "It usually reads low, and it failed its check on films. For about 55 bulk oxide glasses at room temperature, it gave a median 0.8 of the measured value, and 0.65 to 1.1 for eight in ten. About a quarter of those were measured as diffusivities, which we multiplied by our own heat capacities. For 19 oxide and nitride films the median was 0.8 too, but that range was 0.5 to 1.6, and it predicted the changes between one laboratory's films no better than assuming none. In–Zn and In–Ga–Zn oxides read 0.45 to 0.75, and no oxide of Hf or Zr could be checked. Other temperatures are nearly unchecked, and the cold values can be much lower still, as Si₃N₄'s was at 100 K.", "at_300_k_w_per_m_k": 0.825, "along_x_y_and_z_at_300_k_w_per_m_k": [0.666, 0.994, 0.814], "by_temperature_w_per_m_k": {"100 K": 0.419, "150 K": 0.574, "200 K": 0.684, "250 K": 0.764, "300 K": 0.825, "400 K": 0.91, "500 K": 0.964, "600 K": 0.999}}, "dielectric_response": {"method": "Perturbation theory in r²SCAN+rVV10 by our DFT code, on a shifted 2×2×2 mesh, with the ions' part from the harmonic modes at Γ. One soft mode can dominate that part in a cell.", "known_error": "These weren't themselves checked against measurements. In 356 oxide cells both constants were a median 2% above those of a method in VASP, whose static constant erred by about 25% against measured oxides. That one was 1.6 to 1.8 times too high for five of nine films with much La or Zr, and only 0.4 to 0.6 of the four highest measured constants, those of Nb₂O₅, SrTa₂O₆, LaLuO₃ and a bismuth borate.", "electronic_dielectric_constant": 2.21, "static_dielectric_constant": 4.29, "mean_born_charges_e": {"O": -1.56, "P": 3.39, "Si": 3.35}}, "run_times": ["r²SCAN+rVV10 relaxation, perturbation theory with a field and Allen–Feldman sums in our DFT code (104 atoms): 456 s on 16 vCPUs (AMD EPYC)."]}